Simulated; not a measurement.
{"formula": "Na2ReBr6", "space_group": "R-3", "property": "band gap", "method": {"name": "HSE06, without phonons or spin–orbit coupling", "program": "dft", "known_error": "In our one test on a magnet of a 4d or 5d metal HSE06's gap was about 2 eV wider than the measured one, and in 44 magnetic insulators of 3d metals it missed by 0.7 eV on average."}, "notes": ["Whether the gap is direct is judged in the zone of the magnetic cell, which is twice as large as the crystal's primitive cell and folds its bands.", "Excitations within a partly filled d shell can absorb light far below this gap.", "Spin–orbit coupling, which is left out, may change this gap.", "The remaining notes are on the crystal's structure and ground state.", "The magnetic orders were compared without spin–orbit coupling, which is strong on Re, and can change which is lowest.", "r²SCAN+rVV10 can choose the wrong magnetic order, or give one to a crystal that really has none."], "structure": {"cell": {"a": 7.028, "c": 17.907}, "sites": [["Na", "6c", 0, 0, 0.3163], ["Re", "3a", 0, 0, 0], ["Br", "18f", 0.0315, 0.3059, 0.0826]], "relaxed_in": "r²SCAN+rVV10", "starting_structure": "a calculated one, made by putting other elements into a structure from the Materials Project or the Crystallography Open Database and relaxing it with the learned potential PET-OMat"}, "values": {"band_gap_eV": 2.76, "gap_type": "indirect", "least_direct_gap_eV": 2.86, "band_gap_with_spin_orbit_eV": null}, "ground_state": {"method": "r²SCAN+rVV10", "program": "dft", "energy_above_hull_meV_per_atom": 0, "band_gap_eV": 1.78, "band_gap_with_spin_orbit_eV": 1.6, "magnetic_order": "antiferromagnetic"}, "notes_on_the_results": {"notes": ["HSE06 with spin–orbit coupling isn't set up here for magnets. The change that the coupling makes in r²SCAN+rVV10 would leave a gap of 2.58 eV, but what it does to this partly filled shell there needn't hold in HSE06."]}, "run_times": {"this_property": ["HSE06 single point with band energies (18 atoms, 18 k-points, bands at 7 k-points, spin-polarised): 39 s on 32 vCPUs (AMD EPYC)."]}}